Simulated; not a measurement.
{"formula": "YTaO4", "space_group": "I4_1/a", "property": "point defect", "of": {"defect": "N on O's site"}, "method": {"name": "r²SCAN supercell at one k-point, searched from several starting structures in PBEsol, relaxed in VASP, given its energies by single points in our DFT code, corrected for its size, and set against HSE06's band edges", "program": "VASP 6.6.1 for the supercells' structures, with our DFT code for their energies, our DFT code for the band edges and the permittivity, and pydefect 0.10.1 for the correction", "known_error": "Twenty-four acceptors' levels were 0.26 eV from measured ones on average, and mostly too deep; formation energies were 0.5 eV off for Schottky and Frenkel pairs, nearly all in halides, and a like calculation of neutral oxygen vacancies was 0.8 eV off. All those tests but the oxygen vacancies' had VASP's energies for the supercells, and not our DFT code's. The cells weren't relaxed again in our DFT code, which would usually change the energies only slightly. A capture's relaxation and emission peak are more sensitive to that."}, "notes": ["Charges from +3 to −1 were calculated, in a supercell of 60 atoms whose images lie 9.9 Å apart. There, at one mean-value k-point, away from Γ, VASP relaxed 18 defect structures with PBEsol, and then, with r²SCAN, the best at each charge that the defect held. A relaxation stops, often at its first step in the second functional, once it is predicted to gain under 4 meV more in the first or 8 meV in the second, and that gain is counted. One that runs out of steps may have up to 50 meV left. The size correction (after Kumagai and Oba) uses a static permittivity of 15 to 21 by axis.", "No charge more positive than +3 was calculated, though it may reach one, so a level may be missing, and the formation energy too high. Only the nearest neighbours are listed, so longer bonds may be left out. In such a compound of Ta, HSE06's gap may be too wide as well as too narrow, and the levels' depths err with it. The edges' error also passes into the formation energies of charged states, and of those with a shallow or localised carrier.", "The remaining notes are on the crystal's structure and ground state.", "In a wide-gap oxide of Ti, V, Nb, Ta, Mo or W, the gap in r²SCAN is typically 0 to 15% below the measured edge of absorption, by our tests."], "caution": "Some of these results are doubtful; see the notes after them.", "values": {"host_band_gap_eV": 6.06, "stable_charges": null, "transition_levels": [{"charges": "+3/+2", "above_valence_band_eV": null, "below_conduction_band_eV": null}, {"charges": "+2/0", "above_valence_band_eV": null, "below_conduction_band_eV": null}, {"charges": "0/-1", "above_valence_band_eV": null, "below_conduction_band_eV": null}], "formation_energy_with_fermi_level_at_valence_band_top_eV": {"+3": null, "+2": null, "+1": null, "0": 2.56, "-1": 4.48}, "formation_energy_with_fermi_level_in_mid_gap_eV": 1.45, "growth_for_these_energies": {"favours_the_defect": "most", "chemical_potentials_from_elements_at_0_K_eV": {"N": -1.03, "O": -3.92}, "in_equilibrium_with": ["N₂ gas at 1000 K and 1 bar", "solid Y₃TaO₇ from the Materials Project", "solid TaN from the Materials Project"]}, "unpaired_electrons": {"+3": null, "+2": null, "0": 1, "-1": 0}, "capture_of_a_carrier": {"charge_before": 0, "captures": "electron", "zero_phonon_line_eV": 4.13, "relaxation_energy_eV": 1.34, "mean_phonon_energy_meV": 51, "huang_rhys_factor": 26.3, "classical_barrier_to_nonradiative_capture_eV": 1.45, "emission_peak_if_radiative_eV": 2.79, "emission_width_at_300_K_eV": 0.71}}, "structure": {"origin_choice": 2, "cell": {"a": 5.198, "c": 10.96}, "sites": [["Y", "4a", 0, 0.25, 0.125], ["Ta", "4b", 0, 0.25, 0.625], ["O", "16f", 0.1793, 0.0015, 0.7156]], "relaxed_in": "r²SCAN", "starting_structure": "a guess, made by putting other elements into another crystal's structure, and relaxing or resizing it with learned potentials"}, "ground_state": {"method": "r²SCAN", "program": "our DFT code", "energy_above_hull_meV_per_atom": 15, "magnetic_order": "none"}, "notes_on_the_results": {"notes": ["Aligned by the mean electrostatic potential, HSE06's valence-band top lies 0.71 eV below r²SCAN's, and its conduction-band bottom 0.40 eV above r²SCAN's, whose gap is 4.94 eV with the supercell's settings. These values leave out spin–orbit coupling, which narrows the ground state's gap by 0.02 eV. Unless it is said below, a deep level stays put while those edges move, so its depth changes by that edge's shift.", "The formation energies and levels are from single points in our DFT code with r²SCAN, at the same k-point, on the structures that VASP relaxed: the perfect cell's and the defect's at charges of +3, +2, +1, 0 and −1. The elements' energies are our DFT code's too, as the chemical potentials are. The structures, the spins, the orbitals that decide which states count and the relaxation that follows a capture are VASP's. So are r²SCAN's own gap and band edges above, and the energy by which the perfect crystal traps a carrier, which therefore compares only roughly with the energies here.", "A charge between +2 and 0 may be stable too.", "At a charge of −1, it has 2 Ta at 1.90 to 2.26 Å and 2 Y at 2.35 to 2.38 Å, where O had 1 Ta at 1.88 Å and 2 Y at 2.34 to 2.37 Å, and lies 0.3 Å off the site. At a charge of 0, with one unpaired electron and 65% of the atoms' spin on one N, it has 1 Ta at 1.95 Å and 2 Y at 2.39 Å, where O had 1 Ta at 1.88 Å and 2 Y at 2.34 to 2.37 Å. At a charge of +2, with one unpaired electron and 66% of the atoms' spin on one N, it has 1 O at 1.39 Å and 1 Y at 2.34 Å, where O had 1 Ta at 1.88 Å and 2 Y at 2.34 to 2.37 Å (of which 1 Y is now 3.47 Å away and 1 Ta is now 2.10 Å away), and lies 1.1 Å off the site. At a charge of +3, it has 1 O at 1.28 Å and 1 Y at 2.46 Å, where O had 1 Ta at 1.88 Å and 2 Y at 2.34 to 2.37 Å (of which 1 Y is now 3.66 Å away and 1 Ta is now 2.12 Å away), and lies 1.3 Å off the site.", "At a charge of +1 it or the atoms near it can rearrange, but the best such structure that was found didn't come out stable: it has 1 O at 1.49 Å, 1 Ta at 2.00 Å and 2 Y at 2.41 Å, where O had 1 Ta at 1.88 Å and 2 Y at 2.34 to 2.37 Å, and lies 0.3 Å off the site, and one O atom has moved 1.0 Å towards the defect's site.", "At a charge of 0 the defect can capture an electron from the conduction-band bottom, which frees 4.13 eV. The atoms then move, by 4.6 amu^½ Å in mass-weighted distance, and give 1.34 eV to phonons, so the emission peaks at 2.79 eV. Of that relaxation, 0.41 eV is the correction for the cell's size, mostly for the ions' polarisation beyond it. The motion and its forces are only those within the cell. By the forces that set off that motion, the phonons' mean energy is 51 meV, and so the Huang–Rhys factor is 26. That makes the band 0.62 eV wide at half its height in the cold, and 0.71 eV at 300 K. The two states' parabolas cross 1.4 eV up, which is the classical barrier to capture without light. Any error in HSE06's gap passes into these energies. Stiff modes rule the phonons' mean energy, so the Huang–Rhys factor is a lower bound. The electron is taken from its band's edge, though by this method it first traps itself in this crystal, by 0.72 eV, which would lower the zero-phonon line by as much. In our tests in GaN, this method's emission peaks were 0.15 to 0.9 eV too low.", "N₂ and O₂ are taken as no richer than at 1000 K and 1 bar, and all else is at 0 K. With the Fermi level near enough to the valence-band top, or less than 1.57 eV below the conduction-band bottom, its energy is below zero, so it would form until it had pushed the Fermi level back.", "With two or more holes, this defect may have a lower structure than the search found, since the atoms around it can then bond or move in more ways than were tried. So the values that this is likeliest to change aren't given, and the others are for the structures that were found.", "The remaining notes are on the crystal's structure and ground state.", "The crystal lies 15 meV per atom above another structure of this formula, a measured one (COD 1535553) in space group P2/c."]}, "run_times": {"this_property": ["Our DFT code, r²SCAN single point (12 atoms, 75 k-points): 7 s on 4 vCPUs (Intel Xeon).", "Our DFT code, HSE06 single point with band energies (12 atoms, 32 k-points, bands at 4 k-points): 28 s on 16 vCPUs (Intel Xeon).", "Our DFT code, r²SCAN single point with band energies (12 atoms, 128 k-points, bands at 4 k-points): 9 s on 4 vCPUs (Intel Xeon).", "Our DFT code, r²SCAN DFPT Γ-point phonons, permittivity and Born charges with their ground state (12 atoms, 75 k-points, further k-points of its own for the field's response): 15 s on 16 vCPUs (AMD EPYC).", "pydefect, finite-size charge corrections, 21 runs: 1 to 3 s each on 4 vCPUs, summing to 44 s.", "Our DFT code, r²SCAN single point, 6 runs (60 atoms, 1 k-point): from 11 s to 25 s (spin-polarised, charged cell) on 4 vCPUs (Intel Xeon), summing to 98 s.", "Its runs, timed or not, include those on the perfect crystal, and any on an element, but not those behind its hull of competing phases."]}}